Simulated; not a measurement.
{"formula": "Rb2TlMg2Br7", "space_group": "I4/mmm", "property": "refractive index and optical absorption", "method": {"name": "r²SCAN+rVV10 by independent particles, moved to HSE06's gap, without excitons, local fields, phonons or spin–orbit coupling", "program": "dft", "known_error": "In our tests on 54 crystals with direct gaps over 1.2 eV, it missed the refractive index measured below the gap by 3% on average, while Abbe numbers were about a quarter too high, and absorption near the edge was often only half the measured."}, "notes": ["The onsets rest on HSE06's gap, which is too narrow in such halides, and leave out excitons, which lower a real edge and so take back part of that error. In our tests on five, that gap lay from 1.5 eV under the measured edge of absorption to 0.3 above it.", "In our tests on five halides of Tl or Pb, HSE06's gap with the coupling was 0.4 to 1.0 eV narrower than the measured one.", "The remaining notes are on the crystal's structure and ground state.", "Without spin–orbit coupling, the gap in r²SCAN+rVV10 of a halide of Tl or Pb is typically about 10% too narrow.", "With spin–orbit coupling a gap in r²SCAN+rVV10 is usually too narrow, so it needn't be nearer the real one than the gap without."], "caution": "Some of these results are doubtful; see the notes after them.", "values": {"refractive_index_at_long_wavelengths": 1.83, "electronic_permittivity": 3.36, "refractive_index_at_589_nm": 1.88, "refractive_index_at_589_nm_by_polarisation": {"across c": 1.88, "along c": 1.87}, "birefringence_at_long_wavelengths": 0.001, "birefringence_at_589_nm": 0.002, "abbe_number": 28, "onset_of_direct_absorption_at_1_per_μm_eV": 5.04, "onset_above_band_gap_eV": 0.48, "onset_of_direct_absorption_at_10_per_μm_eV": 5.41, "direct_absorption_at_589_nm_per_μm": 0, "efficiency_of_an_ideal_solar_cell_0.5_μm_thick_by_direct_absorption_percent": 0.0}, "structure": {"cell": {"a": 5.26, "c": 27.212}, "sites": [["Rb", "4e", 0, 0, 0.1806], ["Tl", "2a", 0, 0, 0], ["Mg", "4e", 0, 0, 0.4012], ["Br", "2b", 0, 0, 0.5], ["Br", "4e", 0, 0, 0.305], ["Br", "8g", 0, 0.5, 0.0935]], "relaxed_in": "r²SCAN+rVV10", "starting_structure": "a calculated one from the Alexandria database"}, "ground_state": {"method": "r²SCAN+rVV10", "program": "dft", "energy_above_hull_meV_per_atom": 27, "magnetic_order": "none"}, "notes_on_the_results": {"notes": ["Every transition is moved up by 0.43 eV, which makes the least direct gap 5.03 eV, as in HSE06. The band gap in HSE06 is 4.56 eV, and without phonons nothing is absorbed between the two.", "The transition across r²SCAN+rVV10's least direct gap, at Γ, is allowed: its Kane energy 2|p|²/m is 3.69 eV, as a mean over polarisations (5.5 across c and 0.00 along c). That is summed over the 2 transitions within about 0.03 eV of the lowest. Another strong transition lies only 0.03 eV higher, and isn't counted.", "The polarisations' onsets lie close together: their spread, from where one reaches 1 per μm to where all do, is 0.03 eV.", "Up to 12 eV, the mean ε₂, smoothed by 0.1 eV, has peaks of 3.6 at 5.9 eV, 3.9 at 7.1 eV and 5.2 at 8.9 eV.", "Spin–orbit coupling, which is left out, narrows the least direct gap by 0.32 eV, and may move the onsets by as much."]}, "run_times": {"this_property": ["HSE06 single point with band energies (12 atoms, 25 k-points, bands at 5 k-points): 17 s on 16 vCPUs (Intel Xeon).", "r²SCAN+rVV10 single point with independent-particle optics (12 atoms, 49 k-points, 116 bands, k·p interpolation between the k-points): 63 s on 4 vCPUs (Intel Xeon).", "r²SCAN+rVV10 single point with independent-particle optics (12 atoms, 49 k-points, 1 k-point for the optics, 36 empty bands): 31 s on 4 vCPUs (Intel Xeon).", "Together these used 11 vCPU-minutes."]}}